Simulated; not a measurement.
{"formula": "SrNbF6", "space_group": "R-3m", "property": "magnetic ordering temperature, exchange couplings and magnons", "method": {"name": "r²SCAN fit to collinear orders' energies, with a classical Monte Carlo", "program": "The DFT code and UppASD 6.0.2", "known_error": "On insulators in our tests, it came within a quarter of the measured ordering temperature for 8 of 17, and was mostly too high."}, "notes": ["These values belong to the calculated collinear order, which may well not be the real one, and another order would have others.", "The couplings are from the energies of collinear orders, with the relaxed crystal held. 12 runs were made, in cells of up to 32 atoms. The k-meshes have 32 to 64 points.", "The Curie–Weiss temperature is much rougher than an ordering temperature, and can have the wrong sign where couplings compete.", "A coupling's neighbours are the number of such pairs that an atom of its first site has, on average.", "With the same couplings, quantum spins S would have mean-field and Curie–Weiss temperatures (S + 1)/S times as large as these classical ones.", "The remaining notes are on the crystal's structure and ground state.", "r²SCAN can choose the wrong magnetic order, or give one to a crystal that really has none."], "caution": "The crystal's structure or ground state is in some doubt; see the notes after the results.", "values": {"curie_temperature_K": 0.5, "mean_field_temperature_K": 0.69, "curie_weiss_temperature_K": 0.69, "model_keeps_the_order": true, "magnon_bandwidth_meV": 0.55, "spin_wave_stiffness_meV_Å2": 1.8, "exchange_stiffness_pJ_per_m": 0.0, "mean_spins_with_what_they_induce_μB": {"Nb": 1.0}, "chief_couplings": [{"pair": "Nb–Nb", "distance_Å": 6.09, "neighbours": 6, "J_meV": 0.03}, {"pair": "Nb–Nb", "distance_Å": 6.34, "neighbours": 6, "J_meV": 0.01}, {"pair": "Nb–Nb", "distance_Å": 8.79, "neighbours": 6, "J_meV": 0.0}]}, "structure": {"cell": {"a": 6.337, "c": 14.621}, "sites": [["Sr", "3a", 0, 0, 0], ["Nb", "3b", 0, 0, 0.5], ["F", "18h", 0.1524, 0.8476, 0.5728]], "relaxed_in": "r²SCAN", "starting_structure": "a calculated one from the Open Quantum Materials Database"}, "ground_state": {"method": "r²SCAN", "program": "dft", "energy_above_hull_meV_per_atom": 62, "magnetic_order": "ferromagnetic", "kind_of_order_is_decided_in_this_method": false}, "notes_on_the_results": {"notes": ["They are fitted to E = −Σ J e·e over pairs of unit vectors, so a positive J favours parallel spins. There are 3 couplings, out to 8.8 Å, which take in those of longer bonds. The fit misses the energies by 0.00 meV per spin, where those energies span 0.13 meV per spin.", "All of one atom's couplings add up to: Nb +0.18 meV.", "In the model this order is stable against every small turn, so no spiral, canting or other order lies lower.", "The magnons are from linear spin-wave theory without anisotropy. Their stiffness is the geometric mean of three principal values that run from 1.3 to 3.2 meV Å².", "The remaining notes are on the crystal's structure and ground state.", "The crystal's relaxation began in space group Fm-3m with 8 atoms in the primitive cell, and didn't keep that symmetry.", "The magnetic order is undecided, since the lowest states are too close to rank with confidence.", "The gap depends on the order: in r²SCAN and on the same k-points, another state, with opposed spins and no net moment, has a gap that is 0.07 eV wider.", "Without a U, the gap in r²SCAN of a compound with moments on an open d shell can be several times too narrow."]}, "run_times": {"this_property": ["r²SCAN single point, 10 runs (spin-polarised): from 9 s (16 atoms, 60 k-points) to 25 s (32 atoms, 32 k-points) on 16 vCPUs, summing to 2.5 min.", "r²SCAN single point, 2 runs (16 atoms, 64 k-points, spin-polarised): 14 to 15 s each on 4 vCPUs (AMD EPYC).", "UppASD, classical Heisenberg Monte Carlo temperature scan with the model's ground state and spin waves (1 spin and 9 couplings per cell, supercells of some thousands of spins): 30 s on 16 vCPUs (AMD EPYC).", "Together these used 49 vCPU-minutes."]}}